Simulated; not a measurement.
{"film": "amorphous InGaZnO₄ of low density (4.75 g/cm³)", "defect": "one H in an oxygen vacancy", "method": "Plane-wave PAW DFT in VASP 6.6.1, with the potentials In_d, Ga_d_GW, Zn, O and H, at 450 eV, in a periodic amorphous cell of about 72 metal atoms, made self-consistent at the one k-point (¼, ¼, ¼). Each run begins with a rough one in PBEsol, which in a charged cell gives a BRMIX warning, as it starts from neutral atoms. Every run is a single point at a structure that r²SCAN relaxed in our DFT code, in a cell that a learned potential had quenched. A defect's structure is a minimum from a search about one site. It needn't be the lowest there, nor its charge the stable one. The cell has one defect for about 100 O, and a uniform background cancels any charge. Its O are matched to the perfect film's by the least movement, which also names any vacant site, and a distance from the defect is from the nearest of that site and its H. r²SCAN and LAK are meta-GGAs, and HSE06 is a screened hybrid. A quadrupole coupling, as NMR sees it, is C_Q = eQV_zz/h, where V_zz is the largest principal value in size of the electric field gradient at the nucleus, with the atoms at rest and no spin. η is that tensor's asymmetry, from 0 to 1, and near 1 the sign of C_Q means little. Q is 2.85783 for ²H, −25.58 for ¹⁷O, 772 for ¹¹⁵In, 107 for ⁷¹Ga and 122 for ⁶⁷Zn, in mb (Pyykkö, Mol. Phys. 116, 1328, 2018), the last good to 8%. The cores are frozen, so their polarisation is left out. The atoms described are any H, any hydroxyl's O, the nearest metal to any H on metal and, where electrons are trapped, the nearby metal or pair of metals whose spheres gain most s electrons in r²SCAN. Beside an H, those must also match the metals that hold the electrons in our DFT code. If that leaves no O or no metal, the most changed one is added, which is that within 4 Å whose 1s level the defect moves most, up or down. In, Ga and Zn count as bonded to O within 2.65, 2.35 and 2.5 Å, and to H within 2.45, 2.2 and 2.25, and H to O within 1.3.", "film's_making": "The film is modelled by 8 cubic, periodic and stoichiometric cells of 168 atoms, with no surface and no hydrogen of their own. A learned potential cooled each from a melt, at 10 K/ps from 1,900 to 700 K, in a swollen box that it then released, which left it less dense, with wider voids. r²SCAN relaxed the cells to zero pressure, though a cube keeps a shear stress of about 1 GPa, and aged them: it put a vacancy (neutral, and +2) or a proton at each O, or a hydride beside each metal atom, relaxed, undid that and relaxed again, and kept any form that was over 0.04 eV lower with no O–O or metal–metal bond. A wider search can still find lower ones. A sputtered or ALD film isn't made so, and its structure may differ.", "known_errors": "Against PySCF's r²SCAN with all electrons in 11 small molecules, the gradients at In, Ga and Zn were on average 10 to 12% too small with the usual potentials, and 2 to 4% with semicore ones, which free the next s and p shells. With either they were about 4% too small at O, and 3% too large at H. In four cells of amorphous InGaZnO₄, semicore potentials raised In's by 10%, Ga's by 9% and Zn's by 4%. No value here is corrected for that. In five defects' cells with the usual potentials, a cutoff of 600 eV or four k-points moved an element's in r²SCAN by under 1% on average. No larger cell was tried, and no second code has repeated a film.", "lab_check": "Against seven measured couplings of Zn, Ga and O in crystalline oxides and hydroxides, r²SCAN's median miss was 20%, which misses our bar of 15%, LAK's 20% and HSE06's 18%. r²SCAN's were 20 to 26% too small at three Ga, 43% at the one Zn, and up to 17% too large at three O. With semicore potentials, which we tried afterwards, its median miss was 18%. We found none at In or H, or in a film.", "series": "Quadrupole couplings: single H atoms in oxygen vacancies in amorphous InGaZnO₄ of low density (4.75 g/cm³)", "cell": {"name": "cell 6, site 102", "atoms_with_no_defect": "In24 Ga24 Zn24 O96", "side_Å": 13.84, "film's_density_g/cm³": 4.75}, "charge": "−1", "hydrogen_is": "H on metal", "metals_about_the_vacant_site_in_the_perfect_film": "In2GaZn", "atoms_within_4_Å_of_the_defect_or_described_below,_by_their_numbers_in_this_cell,_xyz_in_Å": "the vacant site: -0.56 -0.63 -0.03; H 167: 0.00 0.00 0.00; Ga 34: 1.30 0.33 -0.82; Zn 54: -1.27 0.47 1.58; O 75: -1.97 1.41 -0.15; In 15: -2.38 -2.13 -1.15; O 72: -0.05 -0.64 2.69; O 120: 2.78 0.27 0.32; O 130: 1.80 -1.02 -2.00; O 110: 1.54 -2.29 1.12; O 139: 1.38 1.93 -1.72; O 141: -2.05 -3.14 0.59; In 11: 2.01 -0.55 2.23; Ga 40: -2.23 1.25 -1.95; In 1: -0.27 -3.06 2.05; O 77: -0.97 -2.42 -2.68; O 154: -2.88 -0.46 -2.28; O 122: -1.32 2.41 2.30; Zn 65: 2.60 -2.50 -0.39; O 107: -2.87 0.11 2.69; O 153: 2.16 1.62 2.55; In 4: -1.50 3.40 0.39; O 73: -1.05 1.19 -3.42; O 78: -4.25 -1.46 0.12; Zn 63: 0.62 2.79 2.55; O 135: 0.50 3.82 0.85", "about_this_form": ["In r²SCAN this form's highest filled level lies over the conduction edge or within 0.3 eV of it, so in a larger cell the band may take its electrons.", "Its H is bonded as at charge +1, and metals nearby trap the two further electrons. Except in Ga-rich films with no In, such forms nearly always lie over their site's form at +1 in HSE06, even with the Fermi level at the conduction edge.", "The film doesn't go back once this defect is undone, so its changes include a lasting rearrangement."], "nuclei": [{"nucleus": "²H of atom 167", "is": "an H on metal", "neighbours_(and_how_many_O_each_metal_has)": "Ga at 1.57 Å (3 O), Zn at 2.08 Å (4 O); nearest O at 2.43 and 2.77 Å", "C_Q_MHz": {"r²SCAN": 0.081, "LAK": 0.085, "HSE06": 0.083}, "η": {"r²SCAN": 0.11, "LAK": 0.1, "HSE06": 0.12}}, {"nucleus": "¹⁷O of atom 110", "is": "the most changed O within 4 Å", "neighbours_(and_how_many_O_each_metal_has)": "Zn at 1.86 Å (4 O), In at 2.11 Å (5 O), In at 2.17 Å (3 O)", "from_the_defect_Å": 2.92, "in_the_perfect_film": "Zn at 1.89 Å (4 O), In at 2.07 Å (5 O), In at 2.23 Å (5 O)", "moved_from_there_Å": 0.3, "in_the_perfect_film_in_r²SCAN": {"C_Q_MHz": 5.15, "η": 0.62}, "C_Q_MHz": {"r²SCAN": 4.53, "LAK": 4.07, "HSE06": 4.65}, "η": {"r²SCAN": 0.01, "LAK": 0.02, "HSE06": 0.07}}, {"nucleus": "⁷¹Ga of atom 34", "is": "the nearest metal to an H on metal", "neighbours": "O at 1.84, 1.86 and 1.87 Å; H at 1.57 Å; nearest metal Zn at 3.14 Å", "from_the_defect_Å": 1.57, "in_the_perfect_film": "O at 1.85, 1.85, 1.88 and 1.88 Å; nearest metal Zn at 3.20 Å", "moved_from_there_Å": 0.38, "in_the_perfect_film_in_r²SCAN": {"C_Q_MHz": 9.9, "η": 0.74}, "C_Q_MHz": {"r²SCAN": -15.6, "LAK": -15.4, "HSE06": -15.9}, "η": {"r²SCAN": 0.62, "LAK": 0.63, "HSE06": 0.63}}, {"nucleus": "¹¹⁵In of atom 1", "is": "a metal with a share of the trapped electrons", "neighbours": "O at 2.17, 2.30 and 2.51 Å; nearest metal Zn at 3.14 Å", "from_the_defect_Å": 3.22, "in_the_perfect_film": "O at 2.07, 2.10, 2.12, 2.23 and 2.45 Å; nearest metal Zn at 3.00 Å", "moved_from_there_Å": 0.87, "s_electrons_gained_in_r²SCAN": 0.34, "in_the_perfect_film_in_r²SCAN": {"C_Q_MHz": 336, "η": 0.38}, "C_Q_MHz": {"r²SCAN": -265, "LAK": -256, "HSE06": -278}, "η": {"r²SCAN": 0.64, "LAK": 0.65, "HSE06": 0.63}}], "other_atoms_within_4_Å": {"columns": "the atom (and its neighbours), its distance from the defect in Å, C_Q in MHz in the perfect film in r²SCAN, the same here in r²SCAN, LAK and HSE06, and η here in r²SCAN", "rows": ["Zn 54 (4 O and 1 H, was 5 O) 2.08 17.4 17.4 17.9 17.9 0.66", "O 75 (InGaZn) 2.43 -4.30 5.05 4.60 5.26 0.80", "In 15 (5 O, was 6 O) 2.61 -230 -336 -331 -364 0.59", "O 72 (In2Zn2) 2.77 -2.55 3.92 3.67 4.14 0.92", "O 120 (InGa3, was InGa2) 2.81 4.15 2.60 2.52 2.69 0.63", "O 130 (In2GaZn) 2.87 3.02 2.89 2.63 3.12 0.53", "O 139 (InGaZn) 2.93 5.13 4.23 3.98 4.42 0.77", "O 141 (In2Zn) 2.98 4.98 5.88 5.43 6.09 0.20", "In 11 (5 O) 3.05 -143 -117 -115 -125 0.67", "Ga 40 (4 O) 3.16 -21.1 -17.5 -17.6 -18.5 0.11", "O 77 (In3) 3.23 4.96 5.04 4.56 5.29 0.53", "O 154 (In2Ga, was In3Ga) 3.24 1.33 2.22 2.03 2.32 0.85", "O 122 (In2Zn2) 3.58 2.11 2.56 2.40 2.66 0.54", "Zn 65 (4 O) 3.63 41.9 39.5 40.2 40.3 0.32", "O 107 (InZn3) 3.64 -1.73 -1.45 -1.39 -1.59 0.79", "O 153 (InGaZn) 3.71 4.67 4.89 4.53 5.03 0.39", "In 4 (5 O) 3.73 203 183 178 194 0.78", "O 73 (InGaZn2) 3.78 -2.87 -3.33 -3.18 -3.40 0.15", "O 78 (In2Zn2) 3.78 2.29 3.29 3.05 3.44 0.64", "Zn 63 (4 O) 3.83 31.3 29.4 29.8 29.5 0.22", "O 135 (In2Zn) 3.94 4.77 4.86 4.44 5.07 0.28"]}, "run_times": ["r²SCAN ground state, with core levels and field gradients, in VASP, 2 runs (168 atoms): 611 to 1,453 s each on 16 vCPUs (AMD EPYC, Intel Xeon).", "LAK ground state, with core levels and field gradients, in VASP (168 atoms): 978 s on 16 vCPUs (Intel Xeon).", "HSE06 ground state, with core levels and field gradients, in VASP (168 atoms): 3,305 s on 16 vCPUs (Intel Xeon)."]}